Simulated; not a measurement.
{"formula": "C12H20", "space_group": "P-1", "property": "dielectric response", "method": {"name": "r²SCAN perturbation theory for the field, and r²SCAN+rVV10 finite displacements for the vibrations, at 0 K", "program": "dft"}, "notes": ["Harmonic stretches of bonds to H lie several per cent above the real ones.", "Any group that turns in the real crystal, and would add to the static permittivity, is held here in one orientation.", "The indices and the reflectance, at normal incidence, hold well below the gap and above the vibrations, and the polarisability is by Clausius and Mossotti's relation. A single permittivity is a mean over directions, and the single index and the reflectance follow from the mean electronic permittivity. The principal indices are listed lowest first, and the birefringence is their spread.", "Tensors have x along a and y in the plane of a and b, and a Born tensor is that of the atom at its site's listed position, with a row for each direction of the field. An element's sites are numbered in the structure's order.", "The listed frequencies are harmonic, at Γ and transverse, with each degenerate set given once. Stability away from Γ wasn't calculated.", "The remaining notes are on the crystal's structure and ground state.", "In a crystal of molecules, the gap in r²SCAN+rVV10 was typically 35 to 45% narrower than by G₀W₀ in our tests."], "structure": {"cell": {"a": 5.114, "b": 6.048, "c": 8.229, "alpha": 71.07, "beta": 76, "gamma": 74.88}, "sites": [["C", "2i", 0.0059, 0.416, 0.2872], ["C", "2i", 0.0316, 0.4493, 0.5807], ["C", "2i", 0.1486, 0.1876, 0.6514], ["C", "2i", 0.2583, 0.5427, 0.7848], ["C", "2i", 0.3673, 0.2779, 0.8599], ["C", "2i", 0.4134, 0.147, 0.7224], ["H", "2i", -0.0037, 0.1087, 0.76], ["H", "2i", 0.0794, 0.2255, 0.3393], ["H", "2i", 0.165, 0.4791, 0.1771], ["H", "2i", 0.1866, 0.0896, 0.5551], ["H", "2i", 0.2184, 0.6383, 0.8835], ["H", "2i", 0.2182, 0.2036, 0.9725], ["H", "2i", 0.4156, 0.6182, 0.6796], ["H", "2i", 0.426, 0.7875, 0.3849], ["H", "2i", 0.4421, 0.7502, 0.0912], ["H", "2i", 0.4864, 0.9559, 0.7763]], "relaxed_in": "r²SCAN+rVV10", "starting_structure": "a measured one from the Crystallography Open Database"}, "values": {"static_permittivity": 2.78, "electronic_permittivity": 2.73, "ionic_permittivity": 0.05, "refractive_index": 1.65, "principal_refractive_indices": [1.593, 1.622, 1.741], "birefringence": 0.148, "reflectance_below_the_gap": 0.061, "electronic_polarisability_Å3_per_formula_unit": 20.0, "static_permittivity_tensor": [[2.73, -0.03, 0.19], [-0.03, 2.66, -0.04], [0.19, -0.04, 2.96]], "electronic_permittivity_tensor": [[2.65, -0.04, 0.2], [-0.04, 2.63, -0.04], [0.2, -0.04, 2.91]], "born_charges_e": [{"site": "C1", "mean": 0.06, "tensor": [[0.13, 0.04, -0.15], [-0.01, 0, -0.04], [-0.16, 0.02, 0.05]]}, {"site": "C2", "mean": -0.02, "tensor": [[-0.36, -0.04, 0.18], [-0.03, 0.1, -0.01], [0.1, 0, 0.2]]}, {"site": "C3", "mean": 0.08, "tensor": [[0.15, 0.02, -0.17], [0.07, 0.04, 0.03], [-0.16, -0.07, 0.06]]}, {"site": "C4", "mean": 0.14, "tensor": [[0.18, -0.01, -0.02], [0.02, 0.1, 0.04], [0.08, -0.01, 0.13]]}, {"site": "C5", "mean": 0.11, "tensor": [[0.11, -0.01, -0.01], [0.02, 0.02, -0.02], [-0.12, -0.04, 0.2]]}, {"site": "C6", "mean": 0.12, "tensor": [[0.18, 0.04, -0.02], [-0.04, 0.06, -0.03], [0.06, 0.07, 0.12]]}, {"site": "H1", "mean": -0.07, "tensor": [[-0.05, 0.03, 0.14], [-0.06, 0.03, 0.12], [0.12, 0.11, -0.17]]}, {"site": "H2", "mean": -0.02, "tensor": [[0.05, 0.06, -0.05], [0.06, -0.14, 0.11], [-0.04, 0.05, 0.04]]}, {"site": "H3", "mean": -0.05, "tensor": [[-0.04, -0.08, 0.12], [0.01, 0.06, -0.01], [0.15, 0, -0.17]]}, {"site": "H4", "mean": -0.03, "tensor": [[0.03, -0.04, -0.06], [-0.03, -0.09, -0.18], [-0.05, -0.1, -0.03]]}, {"site": "H5", "mean": -0.08, "tensor": [[0.02, -0.04, -0.09], [-0.02, -0.16, -0.2], [-0.12, -0.2, -0.09]]}, {"site": "H6", "mean": -0.06, "tensor": [[-0.04, -0.04, 0.11], [-0.07, 0.02, 0.03], [0.26, 0.06, -0.16]]}, {"site": "H7", "mean": -0.05, "tensor": [[-0.07, -0.02, 0.12], [-0.05, 0.04, 0.1], [0.07, 0.04, -0.11]]}, {"site": "H8", "mean": -0.04, "tensor": [[-0.07, -0.02, 0.12], [0.02, 0.07, -0.04], [0.08, -0.01, -0.13]]}, {"site": "H9", "mean": -0.06, "tensor": [[-0.24, 0.03, -0.16], [0.05, 0.04, -0.02], [-0.2, -0.01, 0.03]]}, {"site": "H10", "mean": -0.05, "tensor": [[0.03, 0.08, -0.05], [0.06, -0.19, 0.12], [-0.07, 0.09, 0.02]]}], "infrared_active_frequencies_cm-1": [115, 151, 202, 329, 342, 415, 456, 467, 617, 798, 824, 854, 894, 903, 945, 1024, 1034, 1070, 1106, 1137, 1144, 1201, 1260, 1285, 1301, 1337, 1346, 1351, 1371, 1373, 1450, 1462, 1466, 1472, 1487, 2950, 2972, 2975, 2999, 3004, 3036, 3042, 3065, 3084, 3113], "permittivity_that_each_adds": [0.01, 0.0, 0.0, 0.0, 0.0, 0.0, 0.0, 0.0, 0.0, 0.0, 0.0, 0.0, 0.0, 0.0, 0.0, 0.0, 0.0, 0.0, 0.0, 0.0, 0.0, 0.0, 0.0, 0.0, 0.0, 0.0, 0.0, 0.0, 0.0, 0.0, 0.0, 0.0, 0.0, 0.0, 0.0, 0.0, 0.0, 0.0, 0.0, 0.0, 0.0, 0.0, 0.0, 0.0, 0.0], "other_optical_frequencies_cm-1": [62, 81, 122, 164, 223, 302, 385, 413, 467, 487, 596, 729, 796, 856, 859, 913, 929, 994, 1041, 1080, 1083, 1105, 1133, 1252, 1267, 1273, 1286, 1328, 1347, 1354, 1361, 1377, 1454, 1457, 1469, 1479, 1492, 1683, 2950, 2972, 2974, 2998, 3005, 3035, 3045, 3066, 3082, 3114], "highest_polar_longitudinal_frequency_cm-1": 3114}, "ground_state": {"method": "r²SCAN+rVV10", "program": "dft", "energy_above_hull_meV_per_atom": 68, "magnetic_order": "none"}, "notes_on_the_results": {"notes": ["The lowest optical vibration's kinetic energy is 84% C and 16% H, and the highest one's 92% H.", "The structure's symmetry forbids piezoelectricity.", "The remaining notes are on the crystal's structure and ground state.", "Its volume ends 6% smaller than in the measured structure from which it began. The calculation leaves out thermal and zero-point expansion."], "on_the_method": {"known_error": "In our tests against measurements, in r²SCAN, electronic permittivities of main-group and closed-shell compounds were typically 4% too high (65 crystals), and static ones under 20 were 4% off (85, mostly measured at room temperature), but no tested crystal was molecular or hydrogen-bonded."}}, "run_times": {"this_property": ["r²SCAN+rVV10 finite-difference Γ-point phonons with their ground state (32 atoms, 48 k-points): 4.3 min on 16 vCPUs (Intel Xeon).", "r²SCAN DFPT permittivity and Born charges with their ground state (32 atoms, 48 k-points, further k-points of its own for the field's response): 7 s on 16 vCPUs (AMD EPYC).", "Together these used 70 vCPU-minutes."]}}